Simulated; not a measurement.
{"formula": "Ti2VMo6", "space_group": "C2/m", "property": "magnetic ground state among collinear orders", "method": {"name": "r²SCAN", "program": "dft", "known_error": "On metals of V to Ni other than oxides and halides in our tests, it told rightly whether a magnet has a net moment or is an antiferromagnet in 82 of 96, made strong magnets' net moments 14% too large on average, and gave moments to 13 of 22 that have no magnetic order. Its competing phases and elements may have used any of our builds. Put on one zero, their energies agreed within 0.13 meV per atom in nine of ten, but about one magnetic run in fifty ended in another state."}, "notes": ["The moments are spins alone, and a site's is that within a sphere whose radius is about 0.4 of its atom's shortest bond.", "A label such as Mo3 counts that element's sites, in the structure's order.", "Moments that are too large can reverse the polarisation's sign, as they do in iron.", "In our tests r²SCAN made most magnetic metals' net moments too large, a few by over half. A weak moment can be several times too large, and even a large one may not be real."], "caution": "Some of these results are doubtful; see the notes after them.", "values": {"magnetic_order": "ferromagnetic", "kind_of_order_is_decided_in_this_method": false, "net_moment_μB_per_formula_unit": 0.66, "magnetisation_T": 0.056, "site_moments_μB": {"Ti": 0.09, "V": 0.49, "Mo3": -0.07}, "spin_polarisation_at_fermi_level_percent": -10, "list_of_orders": [{"order": "parallel spins", "energy_meV_per_magnetic_atom": 0}, {"order": "spins opposed in none of the V–V pairs at 5.22 Å and all at 6.84 Å", "energy_meV_per_magnetic_atom": 0.9}, {"order": "spins opposed in all of the V–V pairs at 5.22 Å and all at 6.84 Å (0.3 μB on V)", "energy_meV_per_magnetic_atom": 4.0}, {"order": "spins opposed in all of the V–V pairs at 5.22 Å and none at 6.84 Å (0.3 μB on V)", "energy_meV_per_magnetic_atom": 4.6}]}, "structure": {"cell": {"a": 12.954, "b": 4.377, "c": 5.221, "beta": 110.77}, "sites": [["Ti", "4i", 0.1128, 0, 0.563], ["V", "2a", 0, 0, 0], ["Mo", "4i", 0.2228, 0, 0.1225], ["Mo", "4i", 0.3351, 0, 0.6737], ["Mo", "4i", 0.4473, 0, 0.2227]], "relaxed_in": "r²SCAN", "starting_structure": "a calculated one from the Alexandria database"}, "ground_state": {"method": "r²SCAN", "program": "dft", "energy_above_hull_meV_per_atom": 28}, "notes_on_the_results": {"notes": ["By their coarse meshes of k-points, the list's energies can be several meV off.", "The polarisation is averaged over about 0.1 eV, and is negative since it favours the minority spin.", "The magnetic order is undecided, since the lowest states are too close to rank with confidence. One of them has opposed spins and no net moment, and the values are for another. DFT often gives a metal weak moments that the real one lacks, so this one's may not be real.", "This is the lowest state found from seven collinear starts. The list's distances and energies, per V, are from rougher runs with fewer k-points, on the structure relaxed from parallel spins. With the two compared states relaxed and with the full k-points, the best other state lies 2.3 meV per V higher. The list leaves out the state without moments, which lies at +8.0."]}}